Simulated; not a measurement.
{"formula": "NaLi2CuH4", "space_group": "I-42m", "property": "orbital make-up of the electronic states", "method": {"name": "r²SCAN, with Löwdin's projections of the states", "program": "our DFT code", "known_error": "In our tests on 61 crystals, our DFT code and VASP agreed within 0.05 eV on a centre and 1 point on a share nine times in ten, but another choice of orbitals often changes a share by 10 to 60% of itself, and typically moves a centre by 0.1 eV, or by 0.3 for an early metal's d and 0.7 for a metal's p."}, "notes": ["Our DFT code projects the states on free atoms' orbitals, made orthogonal by Löwdin's method, and our own script averages over energy, so counts and shares are approximate.", "A shell's centre is the mean energy of the middle 80% of its filled states, over all its element's atoms, and its marks are the means around their 10% and 90% points. Its count includes its share of the bonds, so a formally empty shell has one too.", "Energies are from the valence-band top, and states are counted down to −12 eV. A shell may have gaps between its marks, so its centre is a mean and needn't be a level. Weight in a distant band can pull a mark far out, and the centre too.", "The shares of the highest filled and the lowest empty state are means over any states that are degenerate with them. Those within 0.3 eV can differ, since a flatter band nearby can outweigh that state.", "The remaining notes are on the crystal's structure and ground state.", "The gap in r²SCAN is typically 20 to 30% too narrow, by our tests."], "caution": "Some of these results are doubtful; see the notes after them.", "structure": {"cell": {"a": 4.785, "c": 6.928}, "sites": [["Na", "2a", 0, 0, 0], ["Li", "4d", 0, 0.5, 0.25], ["Cu", "2b", 0, 0, 0.5], ["H", "8i", 0.1953, 0.1953, 0.3656]], "relaxed_in": "r²SCAN", "starting_structure": "a calculated one from the Alexandria database"}, "values": {"filled_shells": {"Cu 3d": {"electrons_per_atom": 9.8, "centre_eV": -2.18, "lower_mark_eV": -4.2, "upper_mark_eV": -1.0}, "H 1s": {"electrons_per_atom": 1.5, "centre_eV": -3.84, "lower_mark_eV": -6.2, "upper_mark_eV": -0.9}}, "shares_within_0.3_eV_of_the_valence_band_top_percent": {"H 1s": 51, "Cu 3d": 43, "the rest": 6}, "shares_within_0.3_eV_of_the_conduction_band_bottom_percent": {"Cu 3d": 4, "H 1s": 3, "the rest": 93}, "shares_of_the_highest_filled_state_percent": {"H 1s": 55, "Cu 3d": 40, "the rest": 5}, "shares_of_the_lowest_empty_state_percent": {"Cu 3d": 3, "the rest": 96}}, "ground_state": {"method": "r²SCAN", "program": "our DFT code", "energy_above_hull_meV_per_atom": 27, "magnetic_order": "none"}, "notes_on_the_results": {"notes": ["The rest of the states lies in shells that aren't named, such as most elements' outer s, or in no orbital, as between the atoms. At the conduction-band bottom it is so large that the named shells are a poor description. Most metals' empty p shells aren't projected on, so their neighbours' counts and shares take in part of that weight."]}, "run_times": {"this_property": ["Our DFT code, r²SCAN single point with density of states (8 atoms, 7×7×7 k-mesh, 16×16×16 k-mesh for the density of states): 7 s on 16 vCPUs (Intel Xeon)."]}}